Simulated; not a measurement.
{"formula": "BaTiGeO5", "space_group": "C2/c", "property": "Seebeck coefficient against doping and temperature", "of": {"carriers": "holes"}, "method": {"name": "Boltzmann equation at a constant relaxation time, on r²SCAN's bands with spin–orbit coupling", "program": "The DFT code and BoltzTraP2 26.3.1", "known_error": "In our only tests with gaps over 1 eV in r²SCAN, on three oxides and TiCoSb, whose gaps reach 2.2 eV, it fell short of all 14 measured coefficients, typically by a third."}, "notes": ["BoltzTraP2 interpolated the bands from 212 k-points that symmetry leaves distinct, and misses further points near the edges by about 2 meV.", "Each mass is that of one parabolic band with as many holes and the same conductivity or Seebeck coefficient.", "The values without an axis are for grains of all orientations side by side. In so low a symmetry the axes are the conductivity's principal ones, which are found anew at each doping and temperature.", "While one sign of carrier conducts, the coefficient depends on how the relaxation time changes with energy, and not on its length. The second set of values has scattering in proportion to the density of states, which in doped crystals missed measurements by more, nearly always falling short, and sometimes had the wrong sign.", "Doping only moves the Fermi level in the static crystal's bands, which is crude at 10²¹ per cm³. Phonon drag and polarons are left out, and whether the crystal can be so doped or so heated isn't calculated.", "The remaining notes are on the crystal's structure and ground state.", "In a wide-gap oxide of Ti, V, Nb, Ta, Mo or W, the gap in r²SCAN is typically 0 to 15% below the measured edge of absorption, by our tests."], "caution": "Some of these results are doubtful; see the notes after them.", "structure": {"cell": {"a": 6.971, "b": 9.321, "c": 7.29, "beta": 113.1}, "sites": [["Ba", "4e", 0, 0.3322, 0.25], ["Ti", "4a", 0, 0, 0], ["Ge", "4e", 0, 0.6919, 0.25], ["O", "4e", 0, 0.0511, 0.25], ["O", "8f", 0.0903, 0.1993, 0.6025], ["O", "8f", 0.1985, 0.4225, 0.9094]], "relaxed_in": "r²SCAN", "starting_structure": "a calculated one from the Alexandria database"}, "values": {"net_doping_per_cm3": [1e+18, 1e+19, 1e+20, 1e+21], "seebeck_coefficient_microvolt_per_K": {"300 K": [772, 574, 376, 184], "600 K": [837, 638, 440, 243], "900 K": [874, 675, 477, 279]}, "seebeck_coefficient_with_scattering_by_density_of_states_microvolt_per_K": {"300 K": [706, 508, 313, 133], "600 K": [801, 602, 404, 211], "900 K": [854, 656, 458, 263]}, "seebeck_coefficient_by_axis_microvolt_per_K": {"best conducting": {"300 K": [759, 560, 363, 171], "600 K": [829, 631, 432, 236], "900 K": [872, 674, 476, 278]}, "second": {"300 K": [794, 595, 397, 201], "600 K": [846, 648, 449, 250], "900 K": [874, 676, 478, 279]}, "third": {"300 K": [780, 582, 384, 195], "600 K": [843, 644, 446, 248], "900 K": [876, 678, 480, 282]}}, "conductivity_over_relaxation_time_1e18_per_ohm_m_s": {"300 K": [0.0066, 0.066, 0.65, 6.0], "600 K": [0.0043, 0.043, 0.43, 4.1], "900 K": [0.0032, 0.032, 0.32, 3.1]}, "conductivity_over_relaxation_time_by_axis_1e18_per_ohm_m_s": {"best conducting": {"300 K": [0.011, 0.11, 1.1, 9.7], "600 K": [0.0067, 0.067, 0.66, 6.2], "900 K": [0.0049, 0.049, 0.49, 4.7]}, "second": {"300 K": [0.0058, 0.058, 0.58, 5.7], "600 K": [0.0043, 0.043, 0.43, 4.1], "900 K": [0.0033, 0.033, 0.33, 3.2]}, "third": {"300 K": [0.0028, 0.028, 0.28, 2.6], "600 K": [0.002, 0.02, 0.2, 1.9], "900 K": [0.0015, 0.015, 0.15, 1.5]}}, "fermi_level_below_the_valence_band_top_eV": {"300 K": [-0.17, -0.11, -0.05, 0.02], "600 K": [-0.4, -0.28, -0.16, -0.04], "900 K": [-0.65, -0.47, -0.29, -0.11]}, "conductivity_mass_in_electron_masses": {"300 K": [4.3, 4.3, 4.3, 4.7], "600 K": [6.5, 6.5, 6.6, 6.9], "900 K": [8.7, 8.7, 8.7, 9.1]}, "seebeck_mass_in_electron_masses": {"300 K": [8.6, 8.6, 8.6, 8.3], "600 K": [7.1, 7.1, 7.1, 6.9], "900 K": [6.3, 6.3, 6.3, 6.2]}, "highest_power_factor_over_relaxation_time_1e10_W_per_m_K2_s": {"300 K": 20, "600 K": 24, "900 K": 24}, "doping_at_that_power_factor_per_cm3": {"300 K": 1e+21, "600 K": 1e+21, "900 K": 1e+21}, "seebeck_coefficient_at_that_power_factor_microvolt_per_K": {"300 K": 184, "600 K": 243, "900 K": 279}, "gap_of_these_bands_eV": 3.1}, "ground_state": {"method": "r²SCAN", "program": "dft", "energy_above_hull_meV_per_atom": 33, "magnetic_order": "none"}, "notes_on_the_results": {"notes": ["The bands have a gap of 3.10 eV, against a gap of 3.10 eV without spin–orbit coupling.", "Within 0.3 eV of their top, the valence bands have maxima at a point near k = (0.43, 0.01, −0.18) (2 valleys), at a point near k = (0.5, 0, −0.37) (2 valleys, 0.03 eV lower), at a point near k = (0.44, 0.28, −0.07) (4 valleys, 0.08 eV lower), at a point near k = (0.42, 0, 0) (2 valleys, 0.17 eV lower) and further off at other points. Here k is in the reciprocal axes of the conventional cell. Valleys with a barrier of under 15 meV between them count as one.", "The highest power factor is sought among the dopings of 10¹⁷ to 10²¹ per cm³ that give the coefficient the carriers' own sign, and leave the Fermi level within 0.5 eV of the gap. At 300, 600 and 900 K it is still rising at one of those limits."]}, "run_times": {"this_property": ["r²SCAN+SOC single point with band energies, 2 runs (16 atoms, 45 k-points): 14 s (bands at 54 k-points) and 78 s (bands at 194 k-points) on 16 vCPUs.", "BoltzTraP2, band interpolation and Boltzmann transport (16 atoms, 17 bands, 212 irreducible k-points): 5 s on 4 vCPUs (AMD EPYC).", "BoltzTraP2, band interpolation and search for valleys (16 atoms, 17 bands, 212 irreducible k-points): 2 s on 4 vCPUs (AMD EPYC).", "Together these used 25 vCPU-minutes."]}}